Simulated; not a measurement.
{"formula": "KH2PO4", "space_group": "Fdd2", "property": "surface energy and band edges", "of": {"face": "(1 1 0)", "termination": "H, with HO2 at 0.52 Å beneath it as cut"}, "method": {"name": "r²SCAN on a slab, with HSE06 for the band edges that are marked so", "program": "dft", "known_error": "In our tests on ten faces, ionisation energies were on average 0.4 eV off in HSE06 and 0.8 in r²SCAN, and up to 1.1 and 1.7 too low (MgO), and seven faces' affinities 0.3 and 0.4 eV off on average, and up to 0.9 and 1.2; the surface energy is untested."}, "notes": ["The band edges are the crystal's own, and leave out the face's states in the gap.", "The slab is bare and stoichiometric. A learned potential (PET-OMat) chose its cut and starting positions, from which r²SCAN relaxed it, with its middle held. A reconstruction may have been missed.", "The remaining notes are on the crystal's structure and ground state.", "The gap in r²SCAN is typically 20 to 30% too narrow, by our tests."], "caution": "Some of these results are doubtful; see the notes after them.", "values": {"surface_energy_J_per_m2": 0.29, "ionisation_energy_eV": 7.11, "electron_affinity_eV": 0.84, "ionisation_energy_hse06_eV": 7.96, "electron_affinity_hse06_eV": 0.55, "gap_at_face_eV": 5.79, "filled_surface_states_above_valence_top_eV": 0.36, "empty_surface_states_below_conduction_bottom_eV": 0.13, "tensile_surface_stress_averaged_over_directions_N_per_m": 0.1, "outer_atoms_move_out_from_slab_middle_A": {"H": -0.07}}, "structure": {"cell": {"a": 10.597, "b": 10.522, "c": 6.948}, "sites": [["K", "8a", 0, 0, 0], ["H", "16b", 0.0351, 0.184, 0.6171], ["P", "8a", 0, 0, 0.4805], ["O", "16b", 0.034, 0.3851, 0.1184], ["O", "16b", 0.1161, 0.0343, 0.3652]], "relaxed_in": "r²SCAN", "starting_structure": "a measured one from the Crystallography Open Database", "slab": {"atoms": 80, "thickness_A": 18.7, "surface_cell": {"a": 6.95, "b": 7.47, "gamma": 90.0}}}, "ground_state": {"method": "r²SCAN", "program": "dft", "energy_above_hull_meV_per_atom": 0, "magnetic_order": "none"}, "notes_on_the_results": {"notes": ["The lowest of the face's empty states lies only 0.97 eV under the vacuum level, and so may reach well outside the face.", "The gap is wider than any in our tests, so the band edges may be off by more than in those.", "The cut breaks 7.7 K–O (2.79 to 2.85 Å) bonds per nm², besides 3.9 H–O (1.49 Å) contacts, for the two new faces together."]}, "run_times": {"this_property": ["The learned potential PET-OMat, first guess at the structure, which DFT may not use (16 atoms): 7 s on 4 vCPUs (Intel Xeon).", "The learned potential PET-OMat, screening and relaxations of candidate slabs, 3 runs (at most 128 atoms): from 2.3 min (1 face) to 10 min (13 faces) on 16 vCPUs, summing to 15 min.", "r²SCAN relaxation in a fixed cell, 6 runs (9 k-points, cell with vacuum): from 18 s (32 atoms, 7 steps) to 38 s (80 atoms, 7 steps) on 16 vCPUs (AMD EPYC), summing to 2.7 min.", "r²SCAN single point, 6 runs (cell with vacuum): from 14 s (48 atoms, 9 k-points) to 24 s (48 atoms, 16 k-points) on 16 vCPUs (AMD EPYC), summing to 1.9 min.", "r²SCAN single point, 6 runs: from 11 s (16 atoms, 80 k-points) to 31 s (48 atoms, 4 k-points, cell with vacuum) on 4 vCPUs (AMD EPYC), summing to 1.8 min.", "r²SCAN single point with band energies, 3 runs (cell with vacuum): from 41 s to 46 s (both of those: 48 atoms, 16 k-points, bands at 20 k-points) on 16 vCPUs (AMD EPYC), summing to 2.2 min.", "r²SCAN single point with band energies, 2 runs (16 atoms, bands at 1 k-point): 7 s (3×3×3 k-mesh) and 9 s (32 k-points) on 4 vCPUs (AMD EPYC).", "HSE06 single point with band energies (16 atoms, 3×3×3 k-mesh, bands at 1 k-point): 10 s on 16 vCPUs (AMD EPYC).", "HSE06 single point, 3 runs (4 k-points, cell with vacuum): from 18 s (32 atoms) to 28 s (48 atoms) on 16 vCPUs (AMD EPYC), summing to 67 s.", "Together these used 6.4 vCPU-hours.", "These runs were for 3 cuts of its faces together."]}}